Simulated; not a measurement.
{"formula": "Rb6Ta4S25", "space_group": "C2/c", "property": "Bader charges", "method": {"name": "r²SCAN+rVV10, with Bader's analysis of the density", "program": "our DFT code", "known_error": "In our tests on over 100 crystals, our DFT code's and VASP's mean charges of an element differed by 0.01 e in the median, and by about 0.3 e at most, in perchlorates, where our DFT code's match a calculation with all the electrons."}, "notes": ["Sites are numbered by element in the order of the structure's list, and are given only where an element's atoms differ by 0.05 e or more.", "A Bader charge is not an oxidation state: in a salt it's usually smaller, and in an alloy it also counts how the atoms share the space.", "Our own script averages the atoms' charges, and gives any maximum of the density on a bond between two like atoms of a non-metal or metalloid to those atoms.", "The values leave out spin–orbit coupling.", "The remaining notes are on the crystal's structure and ground state.", "The gap in r²SCAN+rVV10 is typically 20 to 30% too narrow, by our tests."], "structure": {"cell": {"a": 36.891, "b": 8.109, "c": 12.608, "beta": 98.22}, "sites": [["Rb", "8f", 0.0344, 0.186, 0.1078], ["Rb", "8f", 0.1239, 0.2779, 0.8677], ["Rb", "8f", 0.2101, 0.3556, 0.2632], ["Ta", "8f", 0.0879, 0.1949, 0.4436], ["Ta", "8f", 0.1783, 0.193, 0.5888], ["S", "4e", 0, 0.6732, 0.25], ["S", "8f", 0.0444, 0.4323, 0.4402], ["S", "8f", 0.044, 0.481, 0.7839], ["S", "8f", 0.0487, 0.0019, 0.3695], ["S", "8f", 0.0763, 0.1911, 0.631], ["S", "8f", 0.1132, 0.3189, 0.2921], ["S", "8f", 0.1187, 0.0354, 0.6006], ["S", "8f", 0.1353, 0.4256, 0.5645], ["S", "8f", 0.1433, 0.1258, 0.3696], ["S", "8f", 0.1861, 0.4631, 0.5118], ["S", "8f", 0.1917, 0.0924, 0.0434], ["S", "8f", 0.2016, 0.2186, 0.7602], ["S", "8f", 0.2286, 0.082, 0.5035]], "relaxed_in": "r²SCAN+rVV10", "starting_structure": "a measured one from the Crystallography Open Database"}, "values": {"mean_charges_e": {"Rb": 0.85, "Ta": 2.08, "S": -0.54}, "charges_of_unlike_sites_e": {"S1": 0.02, "S2": -0.55, "S3": -0.11, "S4": -0.99, "S5": -0.48, "S6": -0.54, "S7": -0.53, "S8": -0.57, "S9": -0.51, "S10": -0.52, "S11": -0.51, "S12": -0.94, "S13": -0.48}, "mean_basin_volumes_Å3": {"Rb": 28.3, "Ta": 12.2, "S": 28.3}}, "ground_state": {"method": "r²SCAN+rVV10", "program": "our DFT code", "energy_above_hull_meV_per_atom": 2, "magnetic_order": "none"}, "run_times": {"this_property": ["Our DFT code, r²SCAN+rVV10 single point with Bader charges (70 atoms, 25 k-points): 83 s on 16 vCPUs (AMD EPYC)."]}}